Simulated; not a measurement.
{"conductor": "Mo3Al (A15)", "space_group": "Pm-3n (223)", "shape": "a free-standing wire along [100]", "atoms_in_the_bare_cut's_repeat": "Al2Mo4", "nominal_diameter_nm_at_r²SCAN's_lattice": 0.48, "series": ["The wires of Mo3Al (A15) along [100]"], "about": "The ballistic conductance counts the channels that are open along the current, with the atoms at rest. It's the most that this perfect periodic structure could pass, with ideal contacts, and isn't a resistivity: a real line conducts far less once it's longer than a mean free path, and roughness can scatter its surface's states most.", "method": "Plane-wave PAW DFT in VASP, in r²SCAN, PBEsol, RPBE and PBEsol+SOC, at 450 eV, with the datasets Al and Mo_pv, about 11 Å of vacuum and no dipole correction. The structure is r²SCAN's, and in PBEsol and RPBE it's scaled evenly to that method's own bulk volume, without being relaxed again. PBEsol+SOC adds spin–orbit coupling to PBEsol's converged potential, without further self-consistency. The self-consistent run, which gives the work function, has a Gaussian smearing of 0.06 eV, and k-points that span 60 Å or more. In its fixed potential we took the bands and their slopes at 53 k-points in r²SCAN, on a mesh that is 5 times as fine near the Fermi level. Our own script then continued each level linearly across its cell of that mesh, found the chemical potential at 300 K, and averaged the number of open channels over the electrons' energies. The bulk's values are calculated likewise, along the same direction. The nominal diameter and cross-section are those of a cylinder that holds the conductor's atoms at the bulk's mean volume for an atom. The excess energy is at 0 K, over as much of the bulk crystal as its atoms make, with the rest as Al metal. That is a lower bound, as the conductor may form a richer compound before it can stand beside that element. 1 fΩ m² is 10⁻¹⁵ Ω m², and one quantum is 77.5 µS.", "structure_found_by": "Of the round cuts of about this diameter through the crystal, we took the one that breaks the fewest bonds for its girth and keeps near the formula, by a count of bonds and not by DFT. It keeps r²SCAN's bulk lattice along its axis, in the shortest repeat. PBEsol relaxed all its atoms, both as cut and from a shaken start with no symmetry. The shaken one ended no lower, to within 4 meV, so r²SCAN then relaxed the other. Longer repeats and other packings weren't searched, so it needn't be the lowest form, and a real wire might reconstruct or break up. r²SCAN's relaxation has 0.1 eV of smearing, and k-points that span 80 Å or more. With those it also tried a start with parallel moments and one with mixed signs. No moment of 0.1 μB stayed that lowers the cell by 3 meV, so the final runs start with no spin. r²SCAN was also searched again with its final run's settings, from parallel and mixed moments, and the lowest settled state is taken if it's over 3 meV lower, in that method alone and with no further relaxation.", "tests": "Our sums gave free electrons' exact conductance within 1% in one, two and three dimensions, but they can miscount at a node or a small gap, usually upwards, unless the mesh there is very fine. Several metals' bulk conductances are within about 1% of those that a second code, our DFT code, gave by another method, and CoSi's and CuAl2's within 3%. A finer mesh moved most tested bulks' by at most about 1%. In six wires, of Cu, Ru, Mo, NiAl, CoSi and NbAs, a cutoff of 600 eV, 5 Å more vacuum or denser k-points in the self-consistent run moved r²SCAN's conductance by at most 1.3%, its excess energy by 0.2% and its work function by 0.09 eV (2%). Two other settings matter more. ", "lab_check": "The conductance hasn't been checked against measurements. The work functions missed our check, on 24 clean faces of ten elements, in films of 1.5 nm or more, against Derry, Kern and Worth's recommended values (as arXiv:1902.07811 quotes them). On average r²SCAN's were 0.28 eV (5.9%) off, PBEsol's 0.20 eV (4.2%) and RPBE's 0.41 eV (8.7%), mostly too low, where our mark was 5%. Their changes between faces were 38 to 43% off, against a mark of 35%, though about 89% had the right sign.", "results": {"r²SCAN": {"ballistic_conductance_along": {"[100]": {"in_quanta_of_2e2_over_h": 3.98, "per_area_of_the_cross_section_per_fOhm_m2": 1.68, "the_bulk's_per_fOhm_m2": 0.575, "over_the_bulk's": 2.92, "quanta_with_the_chemical_potential_shifted_by_eV": {"-0.2": 3.99, "-0.1": 4.0, "+0.1": 3.56, "+0.2": 3.46}, "conductivity_over_the_bulk's_if_all_states_had_one_lifetime": 4.83}}, "density_of_states_at_the_chemical_potential_per_eV_and_atom_of_the_conductor": 0.616, "the_bulk's_density_of_states": 0.425, "work_function_eV": 3.91, "excess_energy_eV_per_atom": 2.146, "excess_energy_per_nominal_surface_J_m2": 2.74}, "PBEsol": {"lengths_scaled_by": 0.9939, "ballistic_conductance_along": {"[100]": {"in_quanta_of_2e2_over_h": 3.97, "per_area_of_the_cross_section_per_fOhm_m2": 1.7, "the_bulk's_per_fOhm_m2": 0.556, "over_the_bulk's": 3.05, "quanta_with_the_chemical_potential_shifted_by_eV": {"-0.2": 4.0, "-0.1": 4.0, "+0.1": 3.36, "+0.2": 2.94}, "conductivity_over_the_bulk's_if_all_states_had_one_lifetime": 4.67}}, "density_of_states_at_the_chemical_potential_per_eV_and_atom_of_the_conductor": 0.672, "the_bulk's_density_of_states": 0.406, "work_function_eV": 3.94, "excess_energy_eV_per_atom": 2.202, "excess_energy_per_nominal_surface_J_m2": 2.85}, "RPBE": {"lengths_scaled_by": 1.0081, "ballistic_conductance_along": {"[100]": {"in_quanta_of_2e2_over_h": 3.96, "per_area_of_the_cross_section_per_fOhm_m2": 1.64, "the_bulk's_per_fOhm_m2": 0.564, "over_the_bulk's": 2.91, "quanta_with_the_chemical_potential_shifted_by_eV": {"-0.2": 3.99, "-0.1": 4.0, "+0.1": 3.13, "+0.2": 2.97}, "conductivity_over_the_bulk's_if_all_states_had_one_lifetime": 4.75}}, "density_of_states_at_the_chemical_potential_per_eV_and_atom_of_the_conductor": 0.679, "the_bulk's_density_of_states": 0.461, "work_function_eV": 3.81, "excess_energy_eV_per_atom": 1.862, "excess_energy_per_nominal_surface_J_m2": 2.34}, "PBEsol+SOC": {"lengths_scaled_by": 0.9939, "ballistic_conductance_along": {"[100]": {"in_quanta_of_2e2_over_h": 3.97, "per_area_of_the_cross_section_per_fOhm_m2": 1.7, "the_bulk's_per_fOhm_m2": 0.554, "over_the_bulk's": 3.06, "quanta_with_the_chemical_potential_shifted_by_eV": {"-0.2": 3.84, "-0.1": 3.99, "+0.1": 3.37, "+0.2": 2.85}, "conductivity_over_the_bulk's_if_all_states_had_one_lifetime": 4.7}}, "density_of_states_at_the_chemical_potential_per_eV_and_atom_of_the_conductor": 0.677, "the_bulk's_density_of_states": 0.406}}, "agreement_on_the_conductance_per_area": {"[100]": {"range_across_methods_as_percent_of_their_mean": 3, "it_is": "above the bulk's in every method"}}, "inside_the_wire": {"about": "In r²SCAN. The shares of the conductance along [100] weigh each state by its projections on the atoms' spheres, which favour d orbitals.", "a_bond_joins_atoms_of_the_ideal_cut_within_A": 3.32, "percent_of_the_bulk's_bonds_lost": 55, "mean_change_in_a_bond's_length_percent": -5.8, "widest_distance_across_between_nuclei_A": 3.8, "percent_of_atoms_that_lost_a_bond": 100, "percent_of_the_conductance_on_those": 100}, "structure_in_r²SCAN": {"repeat_A": [[4.9501, 0.0, 0.0]], "currents'_directions": {"[100]": [1.0, 0.0, 0.0]}, "atoms_A": [["Mo", 1.238, 2.836, 7.068], ["Mo", 3.713, 2.836, 7.068], ["Al", 0.0, 2.522, 4.686], ["Mo", 2.475, 3.605, 5.17], ["Mo", 0.0, 4.734, 6.299], ["Al", 2.475, 5.218, 7.382]]}, "run_times": ["r²SCAN relaxation of a bulk crystal, in VASP, 4 runs (1 to 8 atoms): 12 to 125 s each on 16 vCPUs (AMD EPYC).", "r²SCAN bands of a bulk crystal, in VASP (8 atoms): 304 s on 32 vCPUs (AMD EPYC).", "PBEsol relaxation of a bulk crystal, in VASP, 4 runs (1 to 8 atoms): 6 to 59 s each on 16 vCPUs (AMD EPYC, Intel Xeon).", "PBEsol bands of a bulk crystal, in VASP (8 atoms): 100 s on 32 vCPUs (AMD EPYC).", "RPBE relaxation of a bulk crystal, in VASP, 4 runs (1 to 8 atoms): 6 to 46 s each on 16 vCPUs (AMD EPYC, Intel Xeon).", "RPBE bands of a bulk crystal, in VASP (8 atoms): 127 s on 32 vCPUs (Intel Xeon).", "PBEsol bands with spin–orbit coupling of a bulk crystal, in VASP (8 atoms): 457 s on 32 vCPUs (Intel Xeon).", "PBEsol relaxation of a wire, in VASP, 2 runs (6 atoms): 51 to 85 s each on 16 vCPUs (AMD EPYC, Intel Xeon).", "r²SCAN relaxation of a wire, in VASP (6 atoms): 113 s on 16 vCPUs (AMD EPYC).", "r²SCAN single point of a wire, in VASP, 4 runs (6 atoms): 155 to 985 s each on 16 vCPUs (AMD EPYC, Intel Xeon).", "r²SCAN bands of a wire, in VASP (6 atoms): 473 s on 16 vCPUs (AMD EPYC).", "r²SCAN single point of a bulk crystal, in VASP, 2 runs (1 to 8 atoms): 20 to 134 s each on 16 vCPUs (AMD EPYC).", "PBEsol bands of a wire, in VASP (6 atoms): 145 s on 16 vCPUs (Intel Xeon).", "PBEsol single point of a bulk crystal, in VASP, 2 runs (1 to 8 atoms): 5 to 107 s each on 16 vCPUs (AMD EPYC, Intel Xeon).", "RPBE bands of a wire, in VASP (6 atoms): 163 s on 16 vCPUs (AMD EPYC).", "RPBE single point of a bulk crystal, in VASP, 2 runs (1 to 8 atoms): 37 to 110 s each on 16 vCPUs (AMD EPYC, Intel Xeon).", "PBEsol bands with spin–orbit coupling of a wire, in VASP (6 atoms): 559 s on 16 vCPUs (AMD EPYC)."]}